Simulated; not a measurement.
{"formula": "Cs2MgSnS4", "space_group": "I-4", "property": "spin–orbit splittings at the band edges", "method": {"name": "r²SCAN with spin–orbit coupling", "program": "dft", "known_error": "In our tests on 11 semiconductors with no atom heavier than tellurium, r²SCAN's split-off energies were typically 5% under the measured ones (in Carrier and Wei, arXiv:cond-mat/0403409), while its gaps are usually too narrow, and its spin splittings have had only one test against measurement (Sakano et al., arXiv:1205.3005)."}, "notes": ["The bands, and so the gap, were made self-consistent with spin–orbit coupling, with no atom moved.", "Coordinates of k are in the reciprocal axes of the conventional cell.", "The remaining notes are on the crystal's structure and ground state.", "The gap in r²SCAN+rVV10 is typically 20 to 30% too narrow, by our tests."], "structure": {"cell": {"a": 7.541, "c": 8.73}, "sites": [["Cs", "2a", 0, 0, 0], ["Cs", "2c", 0, 0.5, 0.25], ["Mg", "2b", 0, 0, 0.5], ["Sn", "2d", 0, 0.5, 0.75], ["S", "8g", 0.1397, 0.2614, 0.613]], "relaxed_in": "r²SCAN+rVV10", "starting_structure": "a calculated one from the Alexandria database"}, "values": {"r²SCAN_gap_without_the_coupling_eV": 3.08, "r²SCAN_gap_with_the_coupling_eV": 3.07, "valence_top_at": "near k = (0.17, 0.08, 0)", "conduction_bottom_at": "Γ", "valence_spin_splitting_meV": 15, "conduction_spin_splitting_meV": 0, "conduction_spin_splitting_coefficient_α_eV_Å": "under 0.05"}, "ground_state": {"method": "r²SCAN+rVV10", "program": "dft", "energy_above_hull_meV_per_atom": 36, "magnetic_order": "none"}, "notes_on_the_results": {"notes": ["Without the coupling, neither edge is a threefold level that lies clear of the other bands, so no split-off energy is given.", "Spins at the valence edge: the band's two branches lie 15 meV apart. The edge lies 0.155 Å⁻¹ from Γ, where time reversal makes them meet, and 24 meV higher than the band there. That is more than the splitting, so the edge has been moved by something else, and no linear coefficient describes it. Close to Γ the band's branches part by 2αk, with α of 0.16 eV Å across [0 0 1] and next to nothing along it, which doesn't count as the edge's.", "Spins at the conduction edge: the band's two branches lie within 1 meV of each other. Near Γ they have no splitting that is linear in k, or one with a coefficient under 0.05 eV Å. The fit gives about 0.008, which is too small to be resolved here."]}, "run_times": {"this_property": ["r²SCAN single point, 2 runs (8 atoms): 5 s (45 k-points) and 10 s (192 k-points) on 4 vCPUs.", "r²SCAN single point with band energies, 2 runs (8 atoms, 45 k-points): 4 s (bands at 13 k-points) and 11 s (bands at 41 k-points) on 4 vCPUs.", "r²SCAN+SOC single point with band energies (8 atoms, 45 k-points, with a search for the band edges over many further k-points): 30 s on 16 vCPUs (Intel Xeon).", "Together these used 10 vCPU-minutes."]}}